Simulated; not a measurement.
{"formula": "SrSeO3", "space_group": "P2_1/m", "property": "elastic stiffness", "method": {"name": "r²SCAN, from the stresses under strains of about 1% with the atoms relaxed, at 0 K", "program": "dft", "known_error": "In our tests of r²SCAN on semiconductors and insulators without moments, the bulk modulus was typically 6% from the measured one (167 crystals), and the shear modulus 4%, mostly too high (57)."}, "notes": ["The constants are the independent ones, in Voigt's notation, with x along a and y in the plane of a and b.", "The first three moduli are a polycrystal's, as Hill's means of Reuss's and Voigt's bounds, and they give the sound speeds and the Debye temperature. The hydrostatic bulk modulus is a single crystal's, in the limit of zero pressure. The minimum conductivity is Cahill's estimate of what vibrations alone would carry in the same solid fully disordered, at high temperature, and isn't the crystal's.", "An elastically stable crystal can still have unstable vibrations.", "The remaining notes are on the crystal's structure and ground state.", "The gap in r²SCAN is typically 20 to 30% too narrow, by our tests."], "values": {"bulk_modulus_GPa": 57.9, "shear_modulus_GPa": 29.5, "young_modulus_GPa": 75.7, "poisson_ratio": 0.28, "elastically_stable": true, "elastic_constants_GPa": {"C11": 121, "C12": 46.1, "C13": 34.6, "C22": 113, "C23": 24.1, "C33": 102, "C44": 16.5, "C55": 30.9, "C66": 39.9, "C15": 8.8, "C25": 6.8, "C35": 16.5, "C46": 10.3}, "density_g_per_cm3": 4.65, "hydrostatic_bulk_modulus_GPa": 55.1, "bulk_modulus_bounds_GPa": [55.1, 60.6], "shear_modulus_bounds_GPa": [26.2, 32.9], "universal_anisotropy_index": 1.4, "bulk_over_shear_modulus": 1.96, "young_moduli_along_x_y_z_GPa": [95.6, 94.5, 84.4], "linear_compressibilities_along_x_y_z_per_TPa": [4.24, 5.77, 8.13], "longitudinal_sound_speed_km_per_s": 4.57, "transverse_sound_speed_km_per_s": 2.52, "mean_sound_speed_km_per_s": 2.81, "debye_temperature_K": 337, "minimum_lattice_thermal_conductivity_W_per_m_K": 0.87}, "structure": {"cell": {"a": 4.469, "b": 5.476, "c": 6.55, "beta": 107.23}, "sites": [["Sr", "2e", 0.1563, 0.25, 0.2997], ["Se", "2e", 0.4326, 0.25, 0.8422], ["O", "2e", 0.8275, 0.25, 0.8899], ["O", "4f", 0.3222, 0.0103, 0.6708]], "relaxed_in": "r²SCAN", "starting_structure": "a measured one from the Crystallography Open Database"}, "ground_state": {"method": "r²SCAN", "program": "dft", "energy_above_hull_meV_per_atom": 0, "magnetic_order": "none"}, "run_times": {"this_property": ["r²SCAN relaxation in a fixed cell for the elastic constants, 9 runs (10 atoms, 144 k-points): from 7 s (2 steps) to 16 s (5 steps) on 16 vCPUs (AMD EPYC), summing to 1.8 min."]}}